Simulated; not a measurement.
{"material": "amorphous SiO₂/largely crystalline HfO₂ with an oxide layer of 50% Ba and 50% Dy", "family": "dipole layers between amorphous silica and largely crystalline hafnia", "design": {"dopant": "Dy", "codopant": "Ba", "share": 50}, "added_cations_1e14_per_cm2": {"Ba": 3.63, "Dy": 3.63}, "method": "Learned potentials made this structure. NEP89 quenched the two films, and PET-MAD relaxed them, and then, with every mass set to 25 u, melted the middle of the stack at 5000 K, held it at 3200 K for 4.5 ps, cooled it to 1400 K in 9 ps and then to 100 K, and relaxed it. r²SCAN in our DFT code at 500 eV (PAW, Γ point, dipole correction) then relaxed it for up to 12 steps, towards 0.12 eV/Å. Atoms tagged 0 stayed where the potentials put them, and those tagged 2 moved as one body. The undoped stacks' and crystalline oxides' values were calculated beforehand in our DFT code, with the same PAW files. A threshold shift is the vacuum step of a blank, which is the same stack with a layer of HfO₂, less this stack's. The learned potential is poor for open 4f shells, so it melted Y in place of Dy, and only the DFT relaxation tells the two apart. There Dy is trivalent, with its 4f electrons held in the core, so their levels are left out of the gap.", "check_against_measurements": "This method missed its check: for six elements, differences between mean shifts were 0.32 V off, where 0.25 was allowed and predicting no change gives 0.44. That supports a large change's direction, and not its size. The other quantities are unchecked. No measured shift was compared for Ba. Measured with Dy alone, in other stacks: about −0.25 V from a 1 nm cap, of which an unknown share reached the interface (Van Elshocht et al., Journal of Vacuum Science and Technology B 27, 209, 2009).", "limits": "There is no silicon channel, gate metal or fixed charge, and the layer was put at the interface by hand. The potentials have no explicit long-range electrostatics. PET-MAD's energies favour large dipoles more than r²SCAN's do, so it probably exaggerates differences between layers. The slab's free faces can set its gap. The melt's height is fixed by an assumed volume for each oxide, which the added thickness mostly repeats.", "note": "This is one small glass. Its step scatters from glass to glass by 0.6 to 1.2 V, depending on the layer, so only the mean of many is a prediction. A state's shares are as our DFT code divides it among the atoms, and another division would give other shares.", "caution": "Some of these results are doubtful; see the notes after them.", "zero_of_the_shifts": "The blank only adds HfO₂ to HfO₂, which should shift nothing, yet its vacuum step lies 0.26 ± 0.05 V from that of the stack with no layer, for an unknown cause. So the zero of these shifts is unsure by about that much, and those from the blank were mostly more negative than the measured ones.", "threshold_shift_of_all_cells_V": {"mean": -0.98, "standard_error": 0.08, "cells": 128, "mean_from_the_stack_with_no_layer": -0.715}, "r2SCAN": {"vacuum_step_hafnia_less_silica_eV": 1.076, "slab_gap_eV": 3.764, "highest_filled_state_shares": {"Si": 0.0, "O": 0.95, "Hf": 0.05, "Ba": 0.0, "Dy": 0.0}, "lowest_empty_state_shares": {"Si": 0.17, "O": 0.64, "Hf": 0.02, "Ba": 0.05, "Dy": 0.12}, "threshold_shift_V": -1.473, "largest_force_left_eV_per_angstrom": 0.064, "dopants": {"Ba": {"effective_coordination_number": 5.99, "oxygen_bond_angstrom": 2.74, "share_of_its_oxygens_on_Si": 0.75, "share_of_its_oxygens_on_Hf": 0.42}, "Dy": {"effective_coordination_number": 4.64, "oxygen_bond_angstrom": 2.248, "share_of_its_oxygens_on_Si": 0.39, "share_of_its_oxygens_on_Hf": 0.67}}, "Si_O_Si_bridges": 41, "oxygens_on_one_Si": 14, "O_O_bonds": 0}, "structure_from_the_learned_potentials": {"cell_angstrom": [10.5, 10.5, 30.0], "elements": "Si O O Si Si Si Si O O Si Si O Si O O O O O O Si O O Si O O O O Si O Si O Si O O O O O O Si O O O Si O Si O Si Si O Si O Si Si O O Si O O O O O O O Si O Si O O O O O O O O O O Hf O O O O O O Hf Hf O Hf Hf Hf Hf O Hf O O Hf Hf Hf O O O O O O Hf Hf O O O O O O O Hf O O Hf O O O O O Hf O Hf O O O O O O O Hf O Hf O Hf Hf O O O Hf O Hf Hf Ba Dy Ba O O Ba Dy O O O O Dy O Ba O O Dy O", "tags": "111001111100101010001101100110101000101010111000011100101001101101110101111211211211111112111211211121221121112122111221211122121221121121112211111111111111111111", "positions_angstrom": [[8.327, 0.316, 12.619], [4.754, 4.792, 10.489], [4.182, 8.818, 11.887], [3.596, 3.694, 6.429], [5.059, 10.08, 8.249], [8.142, 3.392, 11.908], [1.945, 8.253, 14.381], [8.794, 4.96, 17.211], [9.57, 3.556, 12.633], [3.228, 8.963, 10.535], [6.963, 6.134, 8.016], [6.933, 4.547, 8.307], [9.469, 7.237, 13.762], [4.485, 0.013, 5.039], [6.926, 4.41, 12.243], [4.47, 0.942, 7.553], [0.986, 1.684, 13.307], [0.477, 1.61, 7.696], [4.698, 9.013, 7.101], [1.615, 8.083, 6.888], [2.459, 8.475, 15.886], [10.117, 6.148, 9.144], [4.222, 6.594, 6.382], [4.276, 9.906, 9.653], [8.388, 3.633, 10.333], [10.227, 4.294, 7.038], [6.672, 10.283, 8.416], [4.369, 7.69, 13.085], [1.978, 9.74, 13.666], [5.058, 1.201, 6.036], [9.423, 7.326, 12.14], [3.952, 9.093, 5.637], [9.978, 10.177, 9.538], [4.401, 7.62, 5.101], [2.312, 8.982, 5.679], [0.42, 6.954, 6.816], [0.477, 7.571, 14.357], [8.428, 6.353, 7.314], [4.496, 3.508, 9.509], [5.656, 6.439, 7.124], [2.781, 7.603, 9.958], [4.059, 3.789, 7.977], [1.293, 0.508, 14.438], [4.523, 3.566, 12.799], [7.315, 3.291, 9.19], [4.502, 2.638, 5.585], [7.608, 0.792, 7.517], [0.862, 3.185, 7.513], [8.03, 2.126, 8.388], [0.431, 0.137, 10.833], [1.858, 9.875, 10.92], [1.76, 2.893, 10.268], [9.959, 5.845, 7.555], [2.048, 3.235, 6.413], [8.453, 8.23, 14.494], [10.395, 0.1, 7.95], [6.983, 7.066, 9.353], [1.39, 3.783, 8.94], [3.802, 5.15, 5.781], [4.973, 8.456, 14.343], [2.819, 7.236, 13.443], [8.996, 0.065, 7.088], [1.057, 4.197, 14.204], [5.302, 4.749, 12.079], [0.916, 9.347, 7.689], [0.629, 3.244, 13.007], [5.881, 2.642, 9.703], [5.125, 6.293, 12.658], [6.688, 1.162, 6.201], [1.493, 3.697, 11.656], [2.917, 7.122, 7.297], [0.774, 1.651, 10.42], [3.805, 10.439, 20.925], [1.417, 3.728, 20.351], [5.469, 1.261, 15.22], [6.761, 0.3, 24.961], [2.239, 4.284, 18.547], [9.105, 5.799, 14.41], [8.691, 6.076, 23.321], [1.058, 8.06, 20.534], [9.167, 10.059, 20.138], [9.955, 4.036, 22.58], [9.291, 2.75, 15.511], [7.216, 2.255, 15.759], [8.249, 8.301, 19.367], [4.824, 7.535, 19.015], [2.464, 0.482, 19.249], [5.676, 6.136, 20.218], [0.154, 2.45, 21.469], [5.288, 5.877, 23.831], [9.086, 7.664, 21.153], [5.653, 2.225, 21.994], [0.881, 10.41, 18.156], [3.601, 9.468, 23.789], [5.135, 9.387, 19.789], [10.328, 5.994, 21.95], [7.627, 7.655, 22.615], [4.109, 2.665, 20.615], [0.047, 10.463, 15.327], [4.535, 0.607, 18.364], [6.673, 4.878, 24.805], [4.085, 3.97, 17.763], [0.393, 7.577, 23.085], [5.521, 9.919, 23.771], [2.748, 7.286, 19.873], [6.476, 1.681, 20.147], [7.435, 2.743, 22.871], [6.549, 8.217, 20.846], [6.34, 6.013, 22.098], [3.82, 7.651, 21.559], [2.013, 2.54, 22.706], [6.661, 9.27, 16.345], [2.765, 0.611, 22.534], [6.086, 7.947, 23.941], [6.912, 9.763, 18.884], [10.02, 4.515, 15.682], [9.237, 8.379, 17.51], [6.406, 0.332, 22.154], [4.647, 4.163, 22.808], [6.945, 2.481, 17.76], [3.534, 6.608, 24.333], [2.933, 4.098, 21.777], [3.648, 5.339, 20.117], [8.512, 9.662, 15.92], [8.569, 9.334, 23.232], [9.913, 0.868, 22.676], [0.998, 3.988, 16.945], [8.925, 2.464, 24.91], [1.801, 6.316, 18.32], [1.861, 5.702, 22.299], [4.481, 1.354, 23.357], [5.169, 2.618, 18.818], [9.261, 2.585, 19.778], [8.203, 0.992, 23.792], [7.724, 1.818, 12.128], [10.256, 9.362, 21.91], [8.327, 4.119, 24.006], [6.343, 4.269, 19.717], [1.311, 0.828, 20.853], [9.666, 5.383, 20.124], [2.484, 7.735, 23.089], [1.479, 9.666, 22.837], [8.082, 0.999, 19.148], [8.332, 4.523, 19.074], [5.119, 0.93, 12.296], [4.676, 9.949, 16.074], [3.687, 3.43, 15.202], [7.364, 6.461, 18.991], [2.978, 9.023, 18.77], [6.855, 6.444, 15.954], [1.024, 8.367, 17.568], [6.471, 3.926, 15.335], [2.281, 1.187, 15.52], [2.173, 2.192, 18.306], [7.448, 9.757, 11.77], [0.436, 1.637, 16.96], [8.735, 0.772, 17.215], [1.133, 6.229, 11.038], [8.074, 0.452, 14.222], [9.891, 0.022, 12.081], [8.36, 8.199, 10.426], [3.338, 2.531, 10.171]]}, "structure_after_r2SCAN": {"cell_angstrom": [10.5, 10.5, 30.0], "elements": "Si O O Si Si Si Si O O Si Si O Si O O O O O O Si O O Si O O O O Si O Si O Si O O O O O O Si O O O Si O Si O Si Si O Si O Si Si O O Si O O O O O O O Si O Si O O O O O O O O O O Hf O O O O O O Hf Hf O Hf Hf Hf Hf O Hf O O Hf Hf Hf O O O O O O Hf Hf O O O O O O O Hf O O Hf O O O O O Hf O Hf O O O O O O O Hf O Hf O Hf Hf O O O Hf O Hf Hf Ba Dy Ba O O Ba Dy O O O O Dy O Ba O O Dy O", "tags": "111001111100101010001101100110101000101010111000011100101001101101110101111211211211111112111211211121221121112122111221211122121221121121112211111111111111111111", "positions_angstrom": [[8.306, 0.388, 12.554], [4.748, 4.822, 10.452], [4.186, 8.826, 11.848], [3.596, 3.694, 6.429], [5.059, 10.08, 8.249], [8.139, 3.458, 11.857], [1.9, 8.333, 14.3], [8.701, 5.11, 17.066], [9.559, 3.642, 12.584], [3.224, 8.949, 10.507], [6.963, 6.134, 8.016], [6.933, 4.547, 8.307], [9.414, 7.356, 13.671], [4.485, 0.013, 5.039], [6.917, 4.47, 12.171], [4.47, 0.942, 7.553], [0.93, 1.757, 13.273], [0.477, 1.61, 7.696], [4.698, 9.013, 7.101], [1.615, 8.083, 6.888], [2.423, 8.57, 15.792], [10.134, 6.145, 9.131], [4.222, 6.594, 6.382], [4.258, 9.905, 9.63], [8.412, 3.688, 10.286], [10.227, 4.294, 7.038], [6.672, 10.283, 8.416], [4.338, 7.713, 13.06], [1.926, 9.819, 13.578], [5.058, 1.201, 6.036], [9.397, 7.437, 12.046], [3.952, 9.093, 5.637], [9.965, 10.191, 9.527], [4.401, 7.62, 5.101], [2.312, 8.982, 5.679], [0.42, 6.954, 6.816], [0.429, 7.659, 14.262], [8.428, 6.353, 7.314], [4.503, 3.513, 9.511], [5.656, 6.439, 7.124], [2.792, 7.586, 9.924], [4.059, 3.789, 7.977], [1.247, 0.568, 14.387], [4.519, 3.565, 12.733], [7.316, 3.297, 9.186], [4.502, 2.638, 5.585], [7.608, 0.792, 7.517], [0.862, 3.185, 7.513], [8.03, 2.126, 8.388], [0.431, 0.138, 10.824], [1.825, 9.825, 10.875], [1.771, 2.899, 10.262], [9.959, 5.845, 7.555], [2.048, 3.235, 6.413], [8.414, 8.376, 14.374], [10.395, 0.1, 7.95], [6.975, 7.084, 9.332], [1.39, 3.783, 8.94], [3.802, 5.15, 5.781], [4.932, 8.478, 14.316], [2.771, 7.295, 13.377], [8.996, 0.065, 7.088], [1.035, 4.31, 14.131], [5.289, 4.769, 12.045], [0.916, 9.347, 7.689], [0.606, 3.319, 12.973], [5.889, 2.653, 9.702], [5.08, 6.302, 12.648], [6.688, 1.162, 6.201], [1.492, 3.725, 11.625], [2.917, 7.122, 7.297], [0.811, 1.636, 10.406], [3.728, 10.626, 20.77], [1.339, 3.923, 20.198], [5.404, 1.309, 15.145], [6.684, 0.494, 24.804], [2.174, 4.474, 18.419], [9.026, 5.915, 14.279], [8.614, 6.27, 23.164], [1.001, 8.289, 20.327], [9.083, 10.241, 19.995], [9.878, 4.23, 22.422], [9.236, 2.879, 15.39], [7.165, 2.349, 15.649], [8.168, 8.474, 19.242], [4.762, 7.739, 18.876], [2.402, 0.666, 19.106], [5.59, 6.31, 20.071], [0.077, 2.641, 21.328], [5.211, 6.07, 23.673], [9.024, 7.845, 21.003], [5.575, 2.433, 21.849], [0.791, 10.599, 18.062], [3.524, 9.662, 23.632], [5.091, 9.582, 19.687], [10.245, 6.178, 21.81], [7.55, 7.848, 22.458], [4.024, 2.855, 20.463], [0.0, 10.524, 15.263], [4.484, 0.778, 18.221], [6.596, 5.072, 24.648], [4.036, 4.171, 17.622], [0.316, 7.771, 22.928], [5.444, 10.113, 23.613], [2.691, 7.482, 19.695], [6.406, 1.872, 20.005], [7.358, 2.937, 22.714], [6.489, 8.401, 20.696], [6.267, 6.203, 21.934], [3.75, 7.836, 21.393], [1.936, 2.733, 22.548], [6.598, 9.33, 16.252], [2.688, 0.805, 22.376], [6.009, 8.141, 23.784], [6.845, 9.947, 18.742], [9.944, 4.648, 15.575], [9.179, 8.522, 17.399], [6.329, 0.526, 21.996], [4.57, 4.357, 22.65], [6.871, 2.654, 17.628], [3.457, 6.802, 24.176], [2.852, 4.29, 21.639], [3.57, 5.525, 19.962], [8.441, 9.762, 15.855], [8.492, 9.528, 23.075], [9.836, 1.062, 22.519], [0.897, 4.144, 16.85], [8.848, 2.657, 24.753], [1.744, 6.502, 18.156], [1.784, 5.896, 22.141], [4.404, 1.548, 23.2], [5.091, 2.798, 18.687], [9.192, 2.762, 19.616], [8.126, 1.186, 23.634], [7.735, 1.881, 12.029], [10.18, 9.555, 21.77], [8.25, 4.313, 23.849], [6.259, 4.436, 19.596], [1.255, 1.045, 20.7], [9.571, 5.56, 19.975], [2.407, 7.929, 22.931], [1.402, 9.86, 22.68], [8.004, 1.178, 19.013], [8.244, 4.697, 18.936], [5.12, 0.932, 12.418], [4.603, 10.024, 16.094], [3.632, 3.519, 15.136], [7.276, 6.631, 18.844], [2.919, 9.218, 18.571], [6.751, 6.554, 15.821], [0.949, 8.558, 17.456], [6.408, 3.996, 15.173], [2.238, 1.26, 15.451], [2.158, 2.372, 18.148], [7.423, 9.834, 11.699], [0.367, 1.803, 16.851], [8.642, 0.93, 17.062], [1.11, 6.264, 11.055], [8.007, 0.568, 14.138], [9.875, 0.055, 12.056], [8.324, 8.298, 10.379], [3.346, 2.538, 10.163]]}, "notes_on_the_results": {"known_limit": "Where our DFT code holds a lanthanide's 4f shell in the core, it uses pslibrary's PAW files with an added f projector. That projector was set by agreement with VASP, so a repeat in VASP isn't wholly independent. "}, "run_times": ["melt and quench of 2 cells with the learned potential PET-MAD, 64 runs (162 atoms): 2,044 to 5,319 s each on 4 vCPUs (AMD EPYC, Intel Xeon).", "r²SCAN relaxation in our DFT code, 128 runs (162 atoms): 120 to 1,355 s each on 16 vCPUs (AMD EPYC, Intel Xeon).", "HSE06 single point in our DFT code, 4 runs (162 atoms): 487 to 841 s each on 16 vCPUs (AMD EPYC)."]}